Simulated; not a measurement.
{"formula": "Ni8Zn", "space_group": "I4/mmm", "property": "magnetic moments under pressure", "method": {"name": "r²SCAN, from cells of slightly less and more volume with the shape and atoms relaxed, at 0 K", "program": "dft", "known_error": "In our tests of r²SCAN on three strongly magnetic metals, the net moment's fall with pressure was within 12% of the measured one in two of them, but three times too small in YFe₂, and in 29 crystals whose d ln m/d ln V was 1 or more, another meta-GGA found no magnetic order in half, and typically differed by a factor of two in the rest."}, "notes": ["The remaining notes are on the crystal's structure and ground state.", "r²SCAN can give a metal moments that are too large, or that the real one lacks, and can choose the wrong order."], "structure": {"cell": {"a": 7.424, "c": 3.497}, "sites": [["Ni", "8h", 0.3311, 0.3311, 0], ["Ni", "8i", 0.3354, 0, 0], ["Zn", "2a", 0, 0, 0]], "relaxed_in": "r²SCAN", "starting_structure": "a calculated one from the Alexandria database"}, "values": {"log_moment_slope_with_log_volume": 0.8, "hydrostatic_bulk_modulus_GPa": 209}, "ground_state": {"method": "r²SCAN", "program": "dft", "energy_above_hull_meV_per_atom": 22, "magnetic_order": "ferromagnetic"}, "notes_on_the_results": {"notes": ["With 2% less and more volume (steps of 0.02 in ln V), and the shape and atoms relaxed, in the same magnetic order, the pressure changes by +4.39 and −3.98 GPa, which is a bulk modulus of 209 GPa. Each 1% of volume changes a by 0.34% and c by 0.33%.", "The integral of the spin density's size, which is 0.66 μB per atom, changes by −1.54% when squeezed and by +1.65% when stretched, so d ln m/d ln V is 0.80. The net moment changes by −0.050 and +0.056 μB per formula unit."]}, "run_times": {"this_property": ["r²SCAN relaxation in a fixed cell, 7 runs (9 atoms, 1,029 k-points, spin-polarised): from 12 s to 37 s (both of those: 1 step) on 16 vCPUs (Intel Xeon), summing to 3.1 min."]}}